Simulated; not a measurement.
{"formula": "NiSc2GeO6", "space_group": "R3", "property": "magnetic ordering temperature, exchange couplings and magnons", "method": {"name": "r²SCAN+U (U = 2.4 eV on Ni) fit to collinear orders' energies, with a classical Monte Carlo", "program": "The DFT code and UppASD 6.0.2", "known_error": "On oxides and fluorides with a U it was mostly too low, and came within a quarter of the measured ordering temperature for 7 of 9 in our first test but only 1 of 11 in a second, where it gave 0.1 to 2 times the measured one, and it was far too high for a ferromagnetic iodide."}, "notes": ["The couplings are from the energies of collinear orders, with the relaxed crystal held. 18 runs were made, in cells of up to 40 atoms. The k-meshes have 24 to 60 points.", "The magnons are from linear spin-wave theory without anisotropy.", "The Curie–Weiss temperature is much rougher than an ordering temperature, and can have the wrong sign where couplings compete.", "A coupling's neighbours are the number of such pairs that an atom of its first site has, on average.", "With the same couplings, quantum spins S would have mean-field and Curie–Weiss temperatures (S + 1)/S times as large as these classical ones.", "With a U the couplings and magnons may still be too strong. Classical spins order too low, which can hide that in the temperature.", "The remaining notes are on the crystal's structure and ground state.", "In our tests on oxides of divalent Mn or Ni, the gap in r²SCAN with a U was mostly too narrow, by up to 1.8 eV.", "r²SCAN+U can choose the wrong magnetic order, or give one to a crystal that really has none."], "values": {"neel_temperature_K": 6.0, "mean_field_temperature_K": 7.9, "curie_weiss_temperature_K": -4.5, "model_keeps_the_order": true, "magnon_bandwidth_meV": 2.3, "fastest_magnon_speed_km_per_s": 1.1, "slowest_magnon_speed_km_per_s": 0.67, "mean_spins_with_what_they_induce_μB": {"Ni": 2.0}, "chief_couplings": [{"pair": "Ni–Ni", "distance_Å": 5.16, "neighbours": 6, "spins": "parallel", "J_meV": 0.07}, {"pair": "Ni–Ni", "distance_Å": 5.46, "neighbours": 6, "spins": "opposed", "J_meV": -0.28}, {"pair": "Ni–Ni", "distance_Å": 7.51, "neighbours": 6, "spins": "opposed", "J_meV": 0.01}]}, "structure": {"cell": {"a": 5.161, "c": 13.723}, "sites": [["Ni", "3a", 0, 0, 0], ["Sc", "3a", 0, 0, 0.2118], ["Sc", "3a", 0, 0, 0.713], ["Ge", "3a", 0, 0, 0.5048], ["O", "9b", -0.0001, 0.3719, 0.7711], ["O", "9b", 0.0153, 0.7204, 0.5978]], "relaxed_in": "r²SCAN+U (U = 2.4 eV on Ni)", "starting_structure": "a calculated one from the Alexandria database"}, "ground_state": {"method": "r²SCAN+U", "program": "dft", "energy_above_hull_meV_per_atom": 67, "magnetic_order": "antiferromagnetic"}, "notes_on_the_results": {"notes": ["They are fitted to E = −Σ J e·e over pairs of unit vectors, so a positive J favours parallel spins. There are 6 couplings, out to 9.1 Å, which take in those of longer bonds. Of the couplings, 3 are too small to tell from none, and taken as none. The fit misses the energies by 0.00 meV per spin, where those energies span 1.6 meV per spin.", "All of one atom's couplings add up to: Ni +2.04 meV. In such a sum each counts as positive where it favours this order. In the model, parallel spins lie 1.6 meV per spin above this order, with the structure held.", "In the model this order is stable against every small turn, so no spiral, canting or other order lies lower."]}, "run_times": {"this_property": ["r²SCAN+U single point, 2 runs (20 atoms, 49 k-points, spin-polarised): 14 to 16 s each on 4 vCPUs (AMD EPYC).", "r²SCAN+U single point, 16 runs (spin-polarised): from 8 s (20 atoms, 54 k-points) to 24 s (40 atoms, 24 k-points) on 16 vCPUs, summing to 4.5 min.", "UppASD, classical Heisenberg Monte Carlo temperature scan with the model's ground state and spin waves (2 spins and 18 couplings per cell, supercells of some thousands of spins): 34 s on 16 vCPUs (AMD EPYC).", "Together these used 82 vCPU-minutes."]}}